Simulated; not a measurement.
{"material": "A free film of tetragonal (P4₂/nmc) Hf0.5Zr0.5O2 with (110) faces, 6 layers of cations thick, with its lattice free, bare", "series": ["A free film of tetragonal (P4₂/nmc) Hf0.5Zr0.5O2 with (110) faces, 6 layers of cations thick, bare. What changes is the strain.", "A free film of a compound in the phase tetragonal (P4₂/nmc) with (110) faces, 6 layers of cations thick, with its lattice free, bare. What changes is the compound.", "A free film of Hf0.5Zr0.5O2 with faces that come from the fluorite cube's {100}, 6 layers of cations thick, with its lattice free, bare. What changes is the phase and its face.", "A free film of tetragonal (P4₂/nmc) Hf0.5Zr0.5O2 with (110) faces, with its lattice free, bare. What changes is the thickness."], "method": "Plane-wave PAW DFT in VASP 6.6.1, with static nuclei and a 600 eV cutoff, on a neutral periodic film of Hf6Zr6O24 with 14 Å of vacuum and a dipole correction. It was cut from the crystal's r²SCAN+rVV10 structure (indexed on a cell of 3.580, 3.580 and 5.181 Å at 90.0°, 90.0° and 90.0°), with a face of 5.062 × 5.181 Å at 90.0°. Hf and Zr fill alternate planes, which cross the film. Energies are on a 2×2 k-mesh that is shifted off Γ. Levels are on a 2×2 one with Γ, which can miss a band's edge, and so are HSE06's energies, as differences from r²SCAN+rVV10's. One-shot HSE06 is HSE06's energy and levels on r²SCAN+rVV10's orbitals, without self-consistency. There is no vibrational energy, substrate or electrode. It began as the film that was found at that lattice with the help of the learned potential PET-MAD, whose search is in its own record, and r²SCAN+rVV10 then relaxed its atoms and its face's cell, with steps from PET-MAD. Areas are those before that, and its bonds are compared with the crystal's with that strain undone. Every atom was free, with no symmetry. The other functionals' values are single points on that structure and on its crystal's. By our own marks, a film keeps its phase if at most a twentieth of its middle layers' bonds break, as few are new, and as vectors they lie within 0.3 Å of the crystal's on average, and keep 40% of the differences between their lengths. A bond that moves by over 1.2 Å counts as broken.", "known_errors": ["r²SCAN+rVV10's bare surface energies, as means over Wulff shapes, against 17 measured on oxides, nearly all by calorimetry on powders: 28% off on average (our mark is 25%), and 7 are too large in size; the changes between them are 79% off (mark 50%), and 37 of 49 go the right way. This missed our marks. The measurements disagree too: monoclinic ZrO2 has 3.45 J/m² by its heat of solution (Radha et al., 2009), and 1.93 by that of adsorbing water (Drazin and Castro, 2015).", "r²SCAN+rVV10's shifts of the outer atoms, against 18 from diffraction on TiO2, Al2O3, MgO and ZnO: 64% off on average (our mark is 40%), and 12 are too large in size; 16 of 18 have the right sign. This missed our marks.", "The crystals' ionisation energies in HSE06, one-shot or self-consistent, against 9 from photoemission on oxides and GaN: 7% off on average (our mark is 10%), and 3 are too large in size; the changes between them are 71% off (mark 50%), and 24 of 27 go the right way. This missed our marks.", "A search with twice the effort, from another seed, found a lower form, by over 0.02 J/m², in 0 of 40 bare films that keep their phase. The largest gain was 0.00 J/m², or 0% of their mean surface energy.", "The records give the forms so found, but a film with no such start may have missed as much.", "In PBEsol, Quantum ESPRESSO's energies for each area differ from VASP's by 1.1% on average, in 82 of our bare films.", "On average over the 306 of our bare Hf0.5Zr0.5O2 films that had both, one-shot HSE06 differs from self-consistent HSE06 by 0.2% in the energy for each area, +0.05 eV (+0.6%) in the ionisation energy and +0.13 eV (+2.4%) in the gap."], "doubts": ["Some of these results are doubtful; see the notes after them."], "thickness_at_the_crystal's_density_nm": 1.52, "energies": {"about": "The film's energy over that of its crystal, for the area of its two faces, so it's their mean.", "surface_energy_J_per_m2": {"r²SCAN+rVV10": 2.103, "r²SCAN": 1.858, "PBEsol": 1.76, "LDA": 2.0, "one-shot HSE06": 1.719, "HSE06": 1.716, "spread_as_percent_of_the_main_value": 18}, "the_compound's_usual_phase": "monoclinic (P2₁/c)", "the_film's_energy_over_that_phase's_crystal_meV_per_cation": {"r²SCAN+rVV10": 668.6, "r²SCAN": 621.0, "PBEsol": 586.8, "LDA": 630.2, "one-shot HSE06": 594.8, "HSE06": 593.0}, "its_own_crystal's_part_of_that_meV_per_cation": {"r²SCAN+rVV10": 94.9, "r²SCAN": 114.1, "PBEsol": 106.6, "LDA": 84.7, "one-shot HSE06": 125.9, "HSE06": 124.8}}, "r²SCAN+rVV10_stress": {"principal_strains_percent": [-0.82, -2.23], "energy_gained_by_freeing_the_lattice_meV_per_cation": 24.5}, "levels_eV": {"the_top's_vacuum_over_the_bottom's": {"r²SCAN+rVV10": 0.01, "r²SCAN": 0.01, "PBEsol": 0.01, "LDA": 0.01, "HSE06": 0.01}, "about_the_edges": "Against the vacuum beside each face. The film's own edges are its last filled and first empty levels, wherever in the film they lie. The crystal's edges are those of the bulk, placed by the mean potential at the middle layers' cations, so they leave out surface states and confinement.", "the_film's_own_edges": {"r²SCAN+rVV10": {"top": {"ionisation_energy": 7.66, "electron_affinity": 3.72}, "bottom": {"ionisation_energy": 7.65, "electron_affinity": 3.7}, "gap": 3.95}, "one-shot HSE06": {"top": {"ionisation_energy": 8.44, "electron_affinity": 3.25}, "bottom": {"ionisation_energy": 8.43, "electron_affinity": 3.24}, "gap": 5.19}, "HSE06": {"top": {"ionisation_energy": 8.4, "electron_affinity": 3.33}, "bottom": {"ionisation_energy": 8.39, "electron_affinity": 3.32}, "gap": 5.07}}, "the_crystal's_edges": {"r²SCAN+rVV10": {"top": {"ionisation_energy": 8.27, "electron_affinity": 3.46}, "bottom": {"ionisation_energy": 8.26, "electron_affinity": 3.45}, "gap": 4.81}, "one-shot HSE06": {"top": {"ionisation_energy": 8.98, "electron_affinity": 2.95}, "bottom": {"ionisation_energy": 8.97, "electron_affinity": 2.94}, "gap": 6.03}, "HSE06": {"top": {"ionisation_energy": 9.0, "electron_affinity": 3.07}, "bottom": {"ionisation_energy": 8.99, "electron_affinity": 3.06}, "gap": 5.94}}}, "r²SCAN+rVV10_structure": {"about": "Coordinations are Hoppe's effective ones, with their weighted bond lengths. An anion's charge is Bader's, with its hydrogens'. A face's anions are those down to 1.2 Å under its outer layer of cations.", "space_group_within_0.05_A": "P222_1", "its_cut_leaves_two_like_faces": true, "the_crystal": {"coordination": 6.7, "bond_A": 2.15, "bader_charge_e": 2.68, "anions": ["8 O on 4 cations at 2.22 Å, -1.34 e"]}, "layers_of_cations_from_the_top": {"coordination": [4.9, 6.5, 7.0, 7.0, 6.5, 4.9], "bond_A": [2.064, 2.141, 2.152, 2.152, 2.142, 2.065], "bader_charge_e": [2.6, 2.67, 2.68, 2.68, 2.67, 2.6]}, "spacings_between_them_A": [2.616, 2.573, 2.561, 2.572, 2.618], "their_changes_from_the_crystal's_percent": [3.4, 1.6, 1.2, 1.6, 3.4], "each_face's_anions_and_any_foreign_ones_inside": {"top": ["2 O on 2 cations at 2.03 Å, -1.27 e", "2 O on 4 cations at 2.23 Å, -1.34 e"], "bottom": ["2 O on 2 cations at 2.03 Å, -1.27 e", "2 O on 4 cations at 2.23 Å, -1.33 e"]}, "cell_A": [[5.021, -0.002, 0.0], [-0.002, 5.065, 0.0], [0.0, 0.0, 28.9]], "fractional_positions": {"O": "0.7474 0.7431 0.7572; 0.2522 0.2554 0.7571; 0.7500 0.2350 0.6900; 0.2497 0.7637 0.6900; 0.7409 0.7292 0.6685; 0.2590 0.2697 0.6685; 0.7426 0.2826 0.5947; 0.2585 0.7165 0.5946; 0.7469 0.7867 0.5834; 0.2545 0.2124 0.5834; 0.7501 0.2138 0.5001; 0.2509 0.7859 0.5000; 0.7509 0.6985 0.5000; 0.2501 0.3011 0.5000; 0.7537 0.7868 0.4166; 0.2476 0.2130 0.4166; 0.7590 0.2829 0.4054; 0.2421 0.7169 0.4053; 0.7596 0.7292 0.3315; 0.2406 0.2706 0.3315; 0.7496 0.2354 0.3101; 0.2504 0.7645 0.3100; 0.7524 0.7438 0.2429; 0.2475 0.2562 0.2428", "Zr": "0.9997 0.9992 0.7262; 0.5004 0.9997 0.6331; 0.0005 0.9997 0.5427; 0.5006 0.9999 0.4573; 0.0004 0.9998 0.3668; 0.4999 0.0001 0.2737", "Hf": "0.4998 0.4993 0.7215; 0.0003 0.4999 0.6335; 0.5006 0.4996 0.5459; 0.0006 0.4999 0.4541; 0.5003 0.4995 0.3666; 0.9999 0.5000 0.2785"}}, "notes_on_the_results": {"doubts": ["It isn't the lowest form, as even at the crystal's own lattice a film that we count as having left this phase lies 0.55 J/m² lower in r²SCAN+rVV10."]}, "run_times": ["a crystal's r²SCAN+rVV10 relaxation in VASP, with steps from PET-MAD, 5 runs (12 to 24 atoms): 246 to 776 s each on 16 vCPUs (AMD EPYC, Intel Xeon).", "a search of the faces with the learned potential PET-MAD, 2 runs (36 atoms): 218 to 513 s each on 16 vCPUs (AMD EPYC, Intel Xeon).", "a film's r²SCAN+rVV10 relaxation in VASP, with steps from PET-MAD, 4 runs (36 atoms): 490 to 1,205 s each on 16 vCPUs (AMD EPYC).", "relaxations with the learned potential PET-MAD, 4 runs (36 atoms): 69 to 80 s each on 8 vCPUs (AMD EPYC, Intel Xeon).", "a film's single points in VASP, in r²SCAN+rVV10, r²SCAN, PBEsol and the LDA, with Bader's charges by critic2 (36 atoms): 633 s on 16 vCPUs (AMD EPYC).", "a film's one-shot HSE06 single point in VASP, after one in r²SCAN+rVV10 (36 atoms): 1,662 s on 16 vCPUs (Intel Xeon).", "a film's HSE06 single point in VASP, after one in r²SCAN+rVV10 (36 atoms): 1,309 s on 32 vCPUs (Intel Xeon).", "a crystal's single points in VASP, in r²SCAN+rVV10, r²SCAN, PBEsol and the LDA, with Bader's charges by critic2 (12 atoms): 136 s on 8 vCPUs (Intel Xeon).", "a crystal's one-shot HSE06 single point in VASP, after one in r²SCAN+rVV10, 3 runs (12 atoms): 97 to 210 s each on 8 vCPUs (AMD EPYC).", "a crystal's HSE06 single point in VASP, after one in r²SCAN+rVV10 (12 atoms): 750 s on 16 vCPUs (AMD EPYC).", "a crystal's single points in VASP, in r²SCAN+rVV10, r²SCAN, PBEsol and the LDA, with Bader's charges by critic2, 2 runs (12 atoms): 192 to 322 s each on 16 vCPUs (AMD EPYC).", "a crystal's HSE06 single point in VASP, after one in r²SCAN+rVV10, 2 runs (12 atoms): 929 to 1,123 s each on 32 vCPUs (AMD EPYC)."]}